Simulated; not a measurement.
{"formula": "Li2PdBr5", "space_group": "Cmcm", "property": "electric field gradients and quadrupole couplings", "method": {"name": "r²SCAN+rVV10", "program": "dft", "known_error": "In our tests on 74 crystals, 83 quadrupole couplings of various elements lay typically 10% from the measured ones, and within 25% four times in five, though small ones can be far off."}, "notes": ["The gradients are for atoms at rest. Vzz is the tensor's principal value of largest size. A coupling is the size of eQVzz/h, for the isotope's tabulated quadrupole moment Q (Stone, IAEA, INDC(NDS)-0833, 2021). A site's number counts its element's sites in the structure's order."], "caution": "Some of these results are doubtful; see the notes after them.", "structure": {"cell": {"a": 5.335, "b": 12.808, "c": 12.005}, "sites": [["Li", "8f", 0, 0.178, 0.0644], ["Pd", "4c", 0, 0.7994, 0.25], ["Br", "4c", 0, 0.2915, 0.25], ["Br", "8f", 0, 0.0614, 0.6104], ["Br", "8f", 0, 0.3334, 0.5958]], "relaxed_in": "r²SCAN+rVV10", "starting_structure": "a calculated one from the Alexandria database"}, "values": {"sites": {"Li": {"Vzz_1e21_V_per_m2": -0.08, "asymmetry": 0.91, "isotope": "7Li", "quadrupole_coupling_size_MHz": 0.077, "highest_NQR_line_MHz": 0.044}, "Pd": {"Vzz_1e21_V_per_m2": null}, "Br1": {"Vzz_1e21_V_per_m2": 49.6, "asymmetry": 0.15, "Vzz_axis": "along a (towards a neighbouring Pd)", "isotope": "79Br", "quadrupole_coupling_size_MHz": 370, "highest_NQR_line_MHz": 186}, "Br2": {"Vzz_1e21_V_per_m2": 53.1, "asymmetry": 0.23, "Vzz_axis": "towards a neighbouring Pd", "isotope": "79Br", "quadrupole_coupling_size_MHz": 396, "highest_NQR_line_MHz": 200}, "Br3": {"Vzz_1e21_V_per_m2": 35.0, "asymmetry": 0.24, "Vzz_axis": "towards a neighbouring Pd", "isotope": "79Br", "quadrupole_coupling_size_MHz": 261, "highest_NQR_line_MHz": 132}}}, "ground_state": {"method": "r²SCAN+rVV10", "program": "dft", "energy_above_hull_meV_per_atom": 34, "magnetic_order": "none"}, "notes_on_the_results": {"notes": ["In 10²¹ V/m², Vzz comes out as −5.88 (asymmetry 0.02) at Pd. That isn't given as a value, since it's what is left of large parts that cancel, on which our codes have disagreed.", "By Löwdin's projections, Br1's p orbital along the axis of Vzz holds 1.53 electrons, and the two across it 1.94 each on average; Br2's p orbital along the axis of Vzz holds 1.49 electrons, and the two across it 1.95 each on average; Br3's p orbital along the axis of Vzz holds 1.60 electrons, and the two across it 1.93 each on average. These counts move charge from anions to cations, so they compare only between sites with like neighbours, and to about 0.03 electron. In our tests such counts followed large changes of a gradient, but not always those of about 10%.", "At Li, a coarser mesh of k-points may change the gradient by up to a quarter, or by 0.04 × 10²¹ V/m² where it is small.", "Where the asymmetry is near 1, Vzz's sign and axis say little.", "The remaining notes are on the crystal's structure and ground state.", "In our runs, under 1% of the halogen-rich crystals that began from a measured structure were metals without moments. So the real crystal may distort, split its valences or take moments, and have a gap, though HSE06 seldom opened one in such a metal's own structure."]}, "run_times": {"this_property": ["r²SCAN+rVV10 single point with electric field gradients, 2 runs (16 atoms): 16 s (240 k-points) and 17 s (450 k-points) on 16 vCPUs (Intel Xeon).", "r²SCAN+rVV10 single point (16 atoms, 240 k-points): 19 s on 16 vCPUs (Intel Xeon).", "Together these used 14 vCPU-minutes."]}}